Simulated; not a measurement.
{"formula": "Hf2Cu2Al", "space_group": "P4/mbm", "property": "electric field gradients and quadrupole couplings", "method": {"name": "r²SCAN", "program": "dft", "known_error": "In our tests on 74 crystals, 83 quadrupole couplings of various elements lay typically 10% from the measured ones, and within 25% four times in five, though small ones can be far off."}, "notes": ["The gradients are for atoms at rest. Vzz is the tensor's principal value of largest size. A coupling is the size of eQVzz/h, for the isotope's tabulated quadrupole moment Q (Stone, IAEA, INDC(NDS)-0833, 2021).", "Spin–orbit coupling is left out, which can move the gradients at and beside Hf. In our tests it moved some heavy elements' by next to nothing, and Bi's in Bi₂Se₃ by over half."], "caution": "Some of these results are doubtful; see the notes after them.", "values": {"sites": {"Hf": {"Vzz_1e21_V_per_m2": -20.8, "asymmetry": 0.59, "isotope": "177Hf", "quadrupole_coupling_size_MHz": 1693, "highest_NQR_line_MHz": 349}, "Cu": {"Vzz_1e21_V_per_m2": 2.08, "asymmetry": 0.34, "Vzz_axis": "at right angles to c", "isotope": "63Cu", "quadrupole_coupling_size_MHz": 11.1, "highest_NQR_line_MHz": 5.64}, "Al": {"Vzz_1e21_V_per_m2": 1.85, "asymmetry": 0.0, "isotope": "27Al", "quadrupole_coupling_size_MHz": 6.57, "highest_NQR_line_MHz": 1.97}}}, "structure": {"cell": {"a": 6.73, "c": 3.66}, "sites": [["Hf", "4g", 0.17, 0.67, 0], ["Cu", "4h", 0.3717, 0.8717, 0.5], ["Al", "2b", 0, 0, 0.5]], "relaxed_in": "r²SCAN", "starting_structure": "a calculated one from the Alexandria database"}, "ground_state": {"method": "r²SCAN", "program": "dft", "energy_above_hull_meV_per_atom": 22, "magnetic_order": "none"}, "notes_on_the_results": {"notes": ["By Löwdin's projections, Cu's d orbitals hold 9.61 electrons, and dxy + dx²−y² − (dxz + dyz)/2 − dz² is −0.01, with z along the axis of Vzz. These counts move charge from anions to cations, so they compare only between sites with like neighbours, and to about 0.03 electron. A positive imbalance makes Vzz more positive, but uneven p orbitals, which aren't counted, often outweigh it.", "At Hf and Al, a coarser mesh of k-points may change the gradient by up to a quarter, or by 0.04 × 10²¹ V/m² where it is small."]}, "run_times": {"this_property": ["r²SCAN single point with electric field gradients (10 atoms, 2,400 k-points): 19 s on 16 vCPUs (AMD EPYC).", "r²SCAN single point with electric field gradients (10 atoms, 1,152 k-points): 41 s on 4 vCPUs (AMD EPYC).", "r²SCAN single point (10 atoms, 512 k-points): 34 s on 4 vCPUs (AMD EPYC).", "Together these used 10 vCPU-minutes."]}}